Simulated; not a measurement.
{"formula": "Ba4Ag3Ga", "space_group": "Pmm2", "property": "surface energy and work function", "of": {"face": "(1 0 0)", "terminations": ["Ba2AgGa, with Ba2Ag2 at 2.37 Å beneath it as cut", "Ba2Ag2, with Ba2AgGa at 2.37 Å beneath it as cut"]}, "method": {"name": "r²SCAN on a slab", "program": "dft", "known_error": "In our r²SCAN tests, work functions were 0.2 eV too low on average and up to 0.7 (37 faces of 16 crystals), and five elements' mean surface energies within 21% of measurement; compounds' are untested."}, "notes": ["The surface stress is rough: in our test on one face of a metal, it went from 0.8 to 1.9 N/m with the mesh and the thickness.", "The slab's two sides differ, so its energy and stress are their means, and any pair of numbers is in the order of the terminations.", "The slab is bare and stoichiometric. A learned potential (PET-OMat) chose its cut and starting positions, from which r²SCAN relaxed it, with its middle held. A reconstruction may have been missed, and no other thickness was tried."], "values": {"mean_surface_energy_J_per_m2": 0.53, "work_function_eV": [2.71, 2.6], "mean_tensile_surface_stress_averaged_over_directions_N_per_m": 0.3, "outer_atoms_move_out_from_slab_middle_A": [{"Ba": 0.0, "Ag": -0.17, "Ga": -0.25}, {"Ba": -0.11, "Ag": -0.24}]}, "structure": {"cell": {"a": 4.735, "b": 4.963, "c": 12.321}, "sites": [["Ba", "1a", 0, 0, 0], ["Ba", "1b", 0, 0.5, 0.2775], ["Ba", "1c", 0.5, 0, 0.501], ["Ba", "1d", 0.5, 0.5, 0.7818], ["Ag", "1a", 0, 0, 0.7024], ["Ag", "1b", 0, 0.5, 0.5758], ["Ag", "1c", 0.5, 0, 0.1932], ["Ga", "1d", 0.5, 0.5, 0.0785]], "relaxed_in": "r²SCAN", "starting_structure": "a calculated one from the Alexandria database", "slab": {"atoms": 24, "thickness_A": 14.2, "surface_cell": {"a": 4.96, "b": 12.32, "gamma": 90.0}}}, "ground_state": {"method": "r²SCAN", "program": "dft", "energy_above_hull_meV_per_atom": 34, "magnetic_order": "none"}, "notes_on_the_results": {"notes": ["The cut breaks 14.7 Ba–Ag (3.36 to 3.58 Å), 6.5 Ba–Ba (4.36 to 4.40 Å) and 4.9 Ba–Ga (3.41 to 3.56 Å) bonds per nm², for the two new faces together.", "Another cut of this face gives 0.59 J/m², as the mean of its two sides."]}, "run_times": {"this_property": ["The learned potential PET-OMat, first guess at the structure, which DFT may not use (8 atoms): 7 s on 4 vCPUs (Intel Xeon).", "The learned potential PET-OMat, screening and relaxations of candidate slabs, 3 runs (at most 112 atoms): from 19 s (1 face) to 86 s (13 faces) on 16 vCPUs (Intel Xeon), summing to 2.1 min.", "r²SCAN relaxation in a fixed cell, 5 runs (cell with vacuum): from 8 s (8 atoms, 64 k-points, 4 steps) to 90 s (24 atoms, 24 k-points, 4 steps) on 16 vCPUs, summing to 3.7 min.", "r²SCAN single point, 2 runs (8 atoms, 132 k-points, cell with vacuum): 30 to 67 s each on 4 vCPUs (Intel Xeon).", "r²SCAN single point, 6 runs: from 24 s (8 atoms, 840 k-points) to 77 s (24 atoms, 60 k-points, cell with vacuum) on 16 vCPUs (Intel Xeon), summing to 5.0 min.", "Together these used 3.0 vCPU-hours.", "These runs were for 5 cuts of its faces together."]}}